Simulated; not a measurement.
{"formula": "Mg2ZrS4", "space_group": "P4_122", "property": "spin–orbit splittings at the band edges", "method": {"name": "r²SCAN with spin–orbit coupling", "program": "dft", "known_error": "In our tests on 11 semiconductors with no atom heavier than tellurium, r²SCAN's split-off energies were typically 5% under the measured ones (in Carrier and Wei, arXiv:cond-mat/0403409), while its gaps are usually too narrow, and its spin splittings have had only one test against measurement (Sakano et al., arXiv:1205.3005)."}, "notes": ["The bands, and so the gap, were made self-consistent with spin–orbit coupling, with no atom moved.", "The remaining notes are on the crystal's structure and ground state.", "The gap in r²SCAN is typically 20 to 30% too narrow, by our tests."], "caution": "Some of these results are doubtful; see the notes after them.", "values": {"r²SCAN_gap_without_the_coupling_eV": 1.87, "r²SCAN_gap_with_the_coupling_eV": 1.84, "valence_top_at": "Γ", "conduction_bottom_at": "Γ", "valence_spin_splitting_meV": 0, "valence_spin_splitting_coefficient_α_eV_Å": "under 0.05", "conduction_spin_splitting_meV": 0, "conduction_spin_splitting_coefficient_α_eV_Å": "under 0.05"}, "structure": {"cell": {"a": 7.562, "c": 10.611}, "sites": [["Mg", "4a", 0, 0.2461, 0], ["Mg", "4c", 0.2494, 0.2494, 0.375], ["Zr", "4b", 0.5, 0.2359, 0], ["S", "8d", 0.0158, 0.2516, 0.7555], ["S", "8d", 0.2552, 0.4844, 0.9919]], "relaxed_in": "r²SCAN", "starting_structure": "a calculated one from the Alexandria database"}, "ground_state": {"method": "r²SCAN", "program": "dft", "energy_above_hull_meV_per_atom": 22, "magnetic_order": "none"}, "notes_on_the_results": {"notes": ["Without the coupling, the valence edge at Γ has three levels within 13 meV. With it, the second pair of levels there lies 8.4 meV lower than the first, and the third 102 meV lower. The closest fit to one threefold level has a split-off energy of 97 meV. That doesn't count as a value, since without the coupling another level lies only 253 meV beyond them, and may be among those pairs.", "Without the coupling, the conduction edge isn't a threefold level that lies clear of the other bands, so it gets no split-off energy.", "Spins at the valence edge: the band's two branches lie within 1 meV of each other. Near Γ they have no splitting that is linear in k, or one with a coefficient under 0.05 eV Å. The fit gives about 0.046, which is too small to be resolved here.", "Spins at the conduction edge: the band's two branches lie within 1 meV of each other. Near Γ they have no splitting that is linear in k, or one with a coefficient under 0.05 eV Å. The fit gives about 0.013, which is too small to be resolved here."]}, "run_times": {"this_property": ["r²SCAN+SOC single point with band energies (28 atoms, 3×3×3 k-mesh, with a search for the band edges over many further k-points): 2.2 min on 16 vCPUs (AMD EPYC)."]}}